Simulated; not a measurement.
{"formula": "RbCd4P3", "space_group": "R-3m", "property": "relaxed structure and formation energy", "method": {"name": "r²SCAN+rVV10", "program": "dft"}, "notes": ["A learned potential took the relaxation's first steps, and DFT finished it. No distortion of lower symmetry was looked for, except any that an order of spins or orbitals brings, so the crystal may be unstable against one.", "The hull is built from a list of measured and predicted phases of these elements, in the same method. Most of those were relaxed by a learned potential and then loosely by DFT, which in a few left the potential's cell as it was.", "A label such as Cd1 counts that element's sites, in the structure's order.", "The formation energy is relative to bcc Rb, hcp Cd and black P (measured enthalpies usually start from red P or else from white P, which lies higher)."], "caution": "Some of these results are doubtful; see the notes after them.", "values": {"formation_energy_eV_per_atom": -0.284, "energy_above_hull_meV_per_atom": 0, "cohesive_energy_eV_per_atom": 2.38, "band_gap_eV": 0.27, "gap_is_direct": true, "least_direct_gap_eV": 0.27, "density_g_per_cm3": 5.24, "volume_Å3_per_atom": 24.88, "magnetic_order": "none", "dimensions_of_bonding": 3, "is_polar": false, "nearest_neighbours_Å": {"Cd–P": 2.56, "Rb–P": 3.46}, "neighbours": {"Rb": "6 P at 3.46 Å [RbP₆ octahedron, angles 78 to 102°]", "Cd1": "4 P (1 at 2.57 and 3 at 2.75 Å) and 6 Cd (3 at 3.27 and 3 at 3.36 Å) [CdP₄ tetrahedron, angles 105 to 114°]", "Cd2": "4 P (3 at 2.56 and 1 at 3.20 Å) and 3 Cd at 3.27 Å [CdP₄ tetrahedron, uneven bonds, angles 101 to 117°]", "P1": "8 Cd (6 at 2.75 and 2 at 3.20 Å)", "P2": "4 Cd (3 at 2.56 and 1 at 2.57 Å) and 3 Rb at 3.46 Å"}, "shortest_distances_of_other_pairs_Å": {"Rb–Cd": 3.8}, "lowest_mixture_of_other_formulas": [{"formula": "Rb2Cd5P4", "space_group": "Cmcm", "share_of_atoms": 0.688, "formation_energy_eV_per_atom": -0.35, "structure_is_by_analogy": true}, {"formula": "Cd3P2", "space_group": "P4_2/nmc", "share_of_atoms": 0.312, "formation_energy_eV_per_atom": -0.123, "structure_is_from": "the Materials Project"}], "energy_above_that_mixture_meV_per_atom": -5}, "structure": {"cell": {"a": 4.355, "c": 36.353}, "sites": [["Rb", "3a", 0, 0, 0], ["Cd", "6c", 0, 0, 0.1973], ["Cd", "6c", 0, 0, 0.4119], ["P", "3b", 0, 0, 0.5], ["P", "6c", 0, 0, 0.2681]], "relaxed_in": "r²SCAN+rVV10", "before_relaxation": {"source": "a calculated one, made by putting other elements into a structure from the Materials Project or the Crystallography Open Database and relaxing it with the learned potential PET-OMat", "space_group": "R-3m", "cell": {"a": 4.421, "c": 37.009}, "sites": [["Rb", "3a", 0, 0, 0], ["Cd", "6c", 0, 0, 0.1968], ["Cd", "6c", 0, 0, 0.4117], ["P", "3b", 0, 0, 0.5], ["P", "6c", 0, 0, 0.267]]}}, "notes_on_the_results": {"notes": ["With a gap as narrow as this crystal's, r²SCAN+rVV10 can put the wrong valley lowest, as it does in Ge.", "Through its 4 P, Cd1 shares edges with 6 Cd, and corners with 12 Cd (Cd–P–Cd 105 to 180°). Through its 4 P, Cd2 shares edges with 3 Cd, and corners with 10 Cd (Cd–P–Cd 114 to 180°). That count leaves out Rb.", "Learned potentials relaxed some other structures of this formula and put them higher, and DFT didn't calculate them, so one may still be lower. The nearest is in space group P4/mmm, and is estimated to lie about 25 meV per atom higher.", "The relaxed crystal is itself among the listed phases, one built by analogy with a form of KCd₄P₃.", "No moments survive from a start with parallel spins.", "The band gap is direct, at Γ.", "In r²SCAN+rVV10, a gap as narrow as this crystal's is often half the real one, or less."], "on_the_method": {"known_error": "On compounds with a large volume per atom in our tests, it missed measured formation enthalpies by 0.06 eV per atom and volumes by 1.7% on average. Its competing phases and elements may have used any of our builds. Put on one zero, their energies agreed within 0.13 meV per atom in nine of ten, but about one magnetic run in fifty ended in another state."}}, "run_times": {"relaxation_and_ground_state": ["The learned potential PET-MAD, first guess at the structure, which DFT may not use (8 atoms): 19 s on 4 vCPUs (AMD EPYC).", "r²SCAN+rVV10 single point, 5 runs (8 atoms): from 5 s (64 k-points, spin-polarised) to 10 s (392 k-points) on 4 vCPUs, summing to 34 s.", "r²SCAN+rVV10 relaxation (8 atoms, 100 k-points, 6 steps): 9 s on 4 vCPUs (AMD EPYC).", "r²SCAN+rVV10 single point with band energies, 2 runs (8 atoms, 121 k-points): 4 s (bands at 3 k-points) and 15 s (bands at 88 k-points) on 4 vCPUs.", "Together these used 5.4 vCPU-minutes."]}}